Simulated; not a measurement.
{"formula": "VPd6Sn", "space_group": "P4/mmm", "property": "Mössbauer parameters", "of": {"nucleus": "119Sn"}, "method": {"name": "r²SCAN", "program": "dft", "known_error": "In our tests its isomer shifts missed 27 measured ones by 0.12 mm/s on average, and its splittings were typically a quarter off, and too large for tin(II)."}, "notes": ["The parameters are for atoms at rest. Velocities are for the γ ray of 23.87 keV. The splitting has the sign of eQVzz, for the excited level's tabulated quadrupole moment Q of −132 mb (Stone, IAEA, INDC(NDS)-0833, 2021).", "The hyperfine field rests on the calculated magnetic order, leaves out its orbital and dipolar parts, and isn't given as a value. At Sb in Pd₂MnSb it was 15% too large (Phys. Rev. C 13, OSTI 7362589).", "The isomer shift is against CaSnO₃ or SnO₂, from the density at the nucleus by a straight line that is fitted to the measured shifts of 27 sites. How well it ranks similar crystals hasn't been tested.", "Spin–orbit coupling is left out, which can move the gradients at and beside Sn. In our tests it moved some heavy elements' by next to nothing, and Bi's in Bi₂Se₃ by over half.", "The gradients are those of the magnetic state, whose order, uneven filling of the orbitals or slight distortion can give a site a gradient or an asymmetry that the structure's symmetry forbids.", "The remaining notes are on the crystal's structure and ground state.", "r²SCAN can give a metal moments that are too large, or that the real one lacks, and can choose the wrong order."], "structure": {"cell": {"a": 3.943, "c": 7.871}, "sites": [["V", "1a", 0, 0, 0], ["Pd", "1c", 0.5, 0.5, 0], ["Pd", "1d", 0.5, 0.5, 0.5], ["Pd", "4i", 0, 0.5, 0.2408], ["Sn", "1b", 0, 0, 0.5]], "relaxed_in": "r²SCAN", "starting_structure": "a calculated one from the Alexandria database"}, "values": {"sites": {"Sn": {"isomer_shift_mm_per_s": 1.71, "quadrupole_splitting_mm_per_s": -0.09, "Vzz_1e21_V_per_m2": 1.04, "asymmetry": 0, "Vzz_axis": "along c", "contact_hyperfine_field_T": null}}}, "ground_state": {"method": "r²SCAN", "program": "dft", "energy_above_hull_meV_per_atom": 3, "magnetic_order": "antiferromagnetic"}, "notes_on_the_results": {"notes": ["At Sn, a coarser mesh of k-points changes the quadrupole splitting by 0.01 mm/s.", "At Sn the calculation gives a contact hyperfine field of size 27.1 T.", "By Löwdin's projections, Sn's valence shell holds 1.43 s and 2.53 p electrons, of which the p orbital along the axis of Vzz holds 0.86 electrons, and the two across it 0.84 each on average. These counts move charge from anions to cations, so they compare only between sites with like neighbours, and to about 0.03 electron. In our tests an imbalance of under 0.2 electron followed the gradient poorly. In a few test crystals an s electron was worth about +3.6 mm/s of shift, and a p electron −0.4."]}, "run_times": {"this_property": ["r²SCAN single point with electric field gradients, 2 runs (16 atoms, spin-polarised): 62 s (392 k-points) and 2.0 min (768 k-points) on 16 vCPUs (AMD EPYC).", "r²SCAN single point (16 atoms, 392 k-points, spin-polarised): 84 s on 16 vCPUs (AMD EPYC).", "Together these used 71 vCPU-minutes."]}}